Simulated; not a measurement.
{"material": "amorphous Hf₀.₆Y₀.₄O₁.₈ on Si", "family": "amorphous insulators on silicon, germanium and other cubic channels", "design": {"channel": "Si", "host": "Hf", "guest": "Y", "share": 0.4, "nitrogen": 0}, "what": "one cell of amorphous Hf₀.₆Y₀.₄O₁.₈", "formula": "Hf21Y14O63", "method": "Quenched from the melt with the learned potential PET-MAD, which also gave the vibrations, and relaxed with its cell in r²SCAN (our DFT code). The gap with vibrations is from one snapshot, so its difference from the gap at rest is noisy. A gap is at Γ. It passes over one filled level for every 20 anions, and up to as many empty ones that are spread over fewer than ten atoms. The optical permittivity is from r²SCAN in VASP.", "check_against_measurements": {"summary": "This method failed its check, against internal photoemission from one group on 12 channels and photoemission from seven groups on silicon. Between channels, a change in the insulator's conduction edge over the channel's valence edge was 0.68 eV off (root mean square), where 0.5 was allowed and predicting no change gives 0.70. A change of insulator was 0.69 eV off for electrons, against 0.64, and 0.87 for holes, against 0.92. Without silica, both were about twice as far off as predicting no change. Against internal photoemission, the conduction edges of insulators other than silica lay 0.5 eV too low on silicon, on average, and 0.5 eV too high on germanium. Barriers for holes were 0.7 eV too high on average, and Al₂O₃'s and HfO₂'s on silicon 0.9 to 2.3 eV too high. Nine of the alloy channels weren't compared, SiGe among them. The channel's gap, which the barrier for electrons subtracts, is unchecked, as are the density, the permittivity and the bonds.", "properties": {}}, "caveats": ["By our own rule, a cell is partly crystallised if its cations' strongest Bragg peak is over half a perfect crystal's. Glassy ones have 0.15 to 0.4 of it, and some lie between.", "The hybrid's gaps of these glasses can miss those of real films by about 2 eV either way. Silica's is 9.9 eV against a measured 8.9 (Afanas'ev and Stesmans, 2000)."], "quench_ps": 14.1, "partly_crystallised": false, "density_g_cm3": 7.17, "optical_permittivity_zz": 3.899, "gap_ev": {"r2scan": 4.609, "hse06": 5.631, "dielectric_dependent_pbe0": 6.437, "dielectric_dependent_pbe0_with_vibrations": 6.243}, "cations": {"Hf": {"anions_around": 6.143, "median_bond_angstrom": 2.085}, "Y": {"anions_around": 6.929, "median_bond_angstrom": 2.354}}, "largest_force_left_ev_angstrom": 0.046, "structure_from_learned_potential": {"lattice_angstrom": [[11.183, 0.0, 0.0], [0.0, 11.183, 0.0], [0.0, 0.0, 11.183]], "sites_fractional": [["O", 0.6495, 0.6827, 0.7752], ["Hf", 0.9727, 0.1274, 0.4991], ["Hf", 0.4742, 0.5705, 0.1919], ["Hf", 0.721, 0.5768, 0.3284], ["O", 0.0262, 0.0719, 0.943], ["O", 0.1726, 0.1151, 0.4749], ["O", 0.2153, 0.759, 0.9857], ["Hf", 0.6995, 0.9229, 0.4413], ["Hf", 0.9137, 0.5413, 0.1027], ["Y", 0.7931, 0.9972, 0.7132], ["O", 0.1313, 0.8786, 0.7565], ["O", 0.8107, 0.5091, 0.4717], ["Hf", 0.2136, 0.3315, 0.8021], ["Y", 0.692, 0.3121, 0.1172], ["O", 0.4856, 0.5328, 0.9105], ["O", 0.8468, 0.4024, 0.0125], ["O", 0.7389, 0.9773, 0.2764], ["O", 0.459, 0.7324, 0.5481], ["Hf", 0.8515, 0.0134, 0.9763], ["O", 0.2588, 0.4233, 0.6432], ["Y", 0.1705, 0.991, 0.3123], ["Hf", 0.6199, 0.496, 0.7944], ["O", 0.0498, 0.4469, 0.2281], ["O", 0.9314, 0.9426, 0.1284], ["O", 0.8065, 0.14, 0.8499], ["Y", 0.8015, 0.6331, 0.6303], ["O", 0.7191, 0.7538, 0.378], ["O", 0.235, 0.6405, 0.5331], ["O", 0.8718, 0.6921, 0.0161], ["Hf", 0.1648, 0.1389, 0.0501], ["O", 0.8836, 0.2252, 0.3617], ["O", 0.2819, 0.4071, 0.3941], ["Y", 0.8055, 0.8005, 0.1794], ["O", 0.9729, 0.0851, 0.672], ["O", 0.2802, 0.2717, 0.1172], ["O", 0.9759, 0.6616, 0.6964], ["Hf", 0.8942, 0.0871, 0.2399], ["O", 0.4207, 0.7499, 0.8015], ["O", 0.2521, 0.0785, 0.8973], ["O", 0.9813, 0.9939, 0.3791], ["O", 0.6268, 0.3547, 0.9129], ["Y", 0.1873, 0.5909, 0.3354], ["O", 0.7937, 0.145, 0.1011], ["O", 0.2428, 0.8, 0.2683], ["O", 0.285, 0.5333, 0.164], ["Hf", 0.3256, 0.6313, 0.9082], ["O", 0.2393, 0.9969, 0.1271], ["O", 0.6086, 0.9428, 0.7991], ["Hf", 0.4551, 0.3423, 0.966], ["O", 0.2002, 0.6377, 0.7751], ["O", 0.5121, 0.1734, 0.0158], ["Y", 0.028, 0.7365, 0.8821], ["O", 0.3627, 0.0722, 0.328], ["O", 0.7192, 0.831, 0.6052], ["O", 0.1893, 0.1916, 0.6924], ["O", 0.4005, 0.9663, 0.6745], ["O", 0.4548, 0.9277, 0.0019], ["O", 0.4302, 0.6945, 0.0573], ["Hf", 0.9369, 0.4075, 0.3781], ["O", 0.1062, 0.2951, 0.9527], ["O", 0.5597, 0.5023, 0.3518], ["O", 0.5475, 0.479, 0.6419], ["O", 0.3869, 0.2645, 0.8213], ["O", 0.2739, 0.8984, 0.4784], ["Hf", 0.5501, 0.8184, 0.6824], ["Y", 0.8904, 0.3295, 0.8442], ["Hf", 0.1709, 0.4238, 0.0848], ["Y", 0.4186, 0.5267, 0.5127], ["O", 0.5255, 0.9489, 0.4694], ["Hf", 0.1106, 0.047, 0.7857], ["Y", 0.445, 0.065, 0.8573], ["O", 0.066, 0.5516, 0.008], ["Hf", 0.2177, 0.2913, 0.522], ["O", 0.7033, 0.9098, 0.0406], ["Hf", 0.3716, 0.0548, 0.5102], ["O", 0.0522, 0.4103, 0.7471], ["Hf", 0.4018, 0.8108, 0.381], ["O", 0.0342, 0.3031, 0.5027], ["O", 0.6443, 0.6411, 0.1622], ["Hf", 0.3243, 0.8437, 0.1028], ["O", 0.7929, 0.0528, 0.5235], ["O", 0.3915, 0.2307, 0.5076], ["O", 0.8005, 0.431, 0.2423], ["O", 0.0475, 0.5282, 0.4646], ["O", 0.4989, 0.4013, 0.1391], ["O", 0.4767, 0.8632, 0.2298], ["Y", 0.2729, 0.7938, 0.6567], ["O", 0.89, 0.892, 0.8472], ["O", 0.0634, 0.1413, 0.1997], ["O", 0.7926, 0.4729, 0.7485], ["Y", 0.5868, 0.7786, 0.9582], ["Y", 0.4132, 0.2633, 0.2862], ["Hf", 0.1058, 0.5485, 0.638], ["O", 0.3881, 0.6379, 0.3408], ["O", 0.5859, 0.1987, 0.2491], ["O", 0.8914, 0.6405, 0.255], ["O", 0.2836, 0.4492, 0.9338], ["Y", 0.5717, 0.0299, 0.1518]]}, "structure_after_r2scan": {"lattice_angstrom": [[11.025, -0.05, 0.082], [-0.05, 11.162, 0.296], [0.082, 0.296, 11.303]], "sites_fractional": [["O", 0.6492, 0.6849, 0.7839], ["Hf", 0.9736, 0.1208, 0.4934], ["Hf", 0.4722, 0.5686, 0.1925], ["Hf", 0.7168, 0.5703, 0.3322], ["O", 0.0274, 0.0807, 0.9419], ["O", 0.1757, 0.1143, 0.4765], ["O", 0.2117, 0.7602, 0.986], ["Hf", 0.7038, 0.9181, 0.4419], ["Hf", 0.9119, 0.5447, 0.1058], ["Y", 0.7935, 0.9959, 0.713], ["O", 0.1349, 0.8785, 0.7594], ["O", 0.8057, 0.4966, 0.4725], ["Hf", 0.2134, 0.3379, 0.8018], ["Y", 0.6939, 0.3153, 0.1172], ["O", 0.4806, 0.5316, 0.9138], ["O", 0.8492, 0.4097, 0.0152], ["O", 0.741, 0.9742, 0.2755], ["O", 0.4593, 0.731, 0.5505], ["Hf", 0.851, 0.018, 0.9759], ["O", 0.2604, 0.4257, 0.6394], ["Y", 0.1749, 0.9915, 0.3116], ["Hf", 0.6185, 0.5001, 0.8002], ["O", 0.0493, 0.4453, 0.2306], ["O", 0.9341, 0.9456, 0.1286], ["O", 0.8036, 0.1397, 0.8425], ["Y", 0.7947, 0.6302, 0.6197], ["O", 0.7212, 0.7439, 0.3903], ["O", 0.2329, 0.6465, 0.5276], ["O", 0.8675, 0.6968, 0.0186], ["Hf", 0.171, 0.1383, 0.0446], ["O", 0.8878, 0.2227, 0.3534], ["O", 0.2793, 0.4079, 0.396], ["Y", 0.8064, 0.8013, 0.1831], ["O", 0.9768, 0.0754, 0.6653], ["O", 0.2892, 0.2738, 0.1065], ["O", 0.972, 0.6668, 0.6846], ["Hf", 0.8972, 0.0878, 0.2351], ["O", 0.4158, 0.7495, 0.801], ["O", 0.2543, 0.0755, 0.8945], ["O", 0.9833, 0.9908, 0.3766], ["O", 0.6275, 0.3562, 0.9217], ["Y", 0.1854, 0.588, 0.3336], ["O", 0.8019, 0.1516, 0.0943], ["O", 0.2379, 0.7952, 0.2717], ["O", 0.284, 0.5307, 0.1608], ["Hf", 0.3205, 0.6325, 0.9121], ["O", 0.2445, 0.9957, 0.1278], ["O", 0.6078, 0.9391, 0.7985], ["Hf", 0.4471, 0.3401, 0.9742], ["O", 0.197, 0.6359, 0.7748], ["O", 0.5073, 0.1687, 0.0167], ["Y", 0.0257, 0.7348, 0.8761], ["O", 0.3669, 0.0801, 0.3225], ["O", 0.7206, 0.8295, 0.6085], ["O", 0.1857, 0.1973, 0.6984], ["O", 0.4049, 0.9639, 0.6678], ["O", 0.4536, 0.9262, 0.9998], ["O", 0.4311, 0.6942, 0.0559], ["Hf", 0.9348, 0.4037, 0.3793], ["O", 0.1036, 0.299, 0.9554], ["O", 0.5541, 0.4874, 0.3532], ["O", 0.5609, 0.4978, 0.6407], ["O", 0.3886, 0.273, 0.8245], ["O", 0.2742, 0.8993, 0.4747], ["Hf", 0.5476, 0.8175, 0.6838], ["Y", 0.8881, 0.3322, 0.8513], ["Hf", 0.1667, 0.4204, 0.0859], ["Y", 0.4179, 0.5235, 0.5168], ["O", 0.5284, 0.9462, 0.4602], ["Hf", 0.1077, 0.0456, 0.7876], ["Y", 0.4491, 0.0683, 0.8573], ["O", 0.0663, 0.5543, 0.0081], ["Hf", 0.2162, 0.2882, 0.5261], ["O", 0.702, 0.9151, 0.0444], ["Hf", 0.376, 0.0526, 0.5031], ["O", 0.0491, 0.4118, 0.7453], ["Hf", 0.3984, 0.804, 0.3828], ["O", 0.0314, 0.2965, 0.5023], ["O", 0.6433, 0.6451, 0.1691], ["Hf", 0.3206, 0.8395, 0.102], ["O", 0.7926, 0.05, 0.5207], ["O", 0.3943, 0.2292, 0.507], ["O", 0.7974, 0.433, 0.2431], ["O", 0.0446, 0.5237, 0.4662], ["O", 0.5025, 0.4029, 0.1398], ["O", 0.4719, 0.8601, 0.2301], ["Y", 0.2704, 0.7936, 0.655], ["O", 0.8967, 0.899, 0.8514], ["O", 0.0705, 0.1429, 0.1948], ["O", 0.7937, 0.478, 0.7539], ["Y", 0.5918, 0.7842, 0.9585], ["Y", 0.4224, 0.2718, 0.2927], ["Hf", 0.1022, 0.5534, 0.6337], ["O", 0.3901, 0.6332, 0.3409], ["O", 0.5913, 0.1966, 0.2493], ["O", 0.893, 0.6385, 0.2578], ["O", 0.278, 0.45, 0.9329], ["Y", 0.5644, 0.0306, 0.1567]]}, "run_times": ["r²SCAN and HSE06 on the channel's crystal in our DFT code (8 atoms): 26 s on 16 vCPUs (Intel Xeon).", "melt, quench and vibrations of the glass with PET-MAD, 6 runs (98 atoms): 840 to 2,574 s each on 4 vCPUs (AMD EPYC, Intel Xeon).", "r²SCAN relaxation of the glass in our DFT code, 6 runs (98 atoms): 110 to 1,325 s each on 16 vCPUs (AMD EPYC, Intel Xeon).", "levels of the glass in our DFT code, once with HSE06 and twice with dielectric-dependent PBE0, 6 runs (98 atoms): 412 to 1,794 s each on 16 vCPUs (AMD EPYC, Intel Xeon).", "melt and quench of the insulator on the channel with PET-MAD, 10 runs (216 atoms): 438 to 1,717 s each on 16 vCPUs (AMD EPYC, Intel Xeon).", "r²SCAN relaxation of the stack in our DFT code, 10 runs (216 atoms): 121 to 607 s each on 16 vCPUs (AMD EPYC, Intel Xeon)."]}